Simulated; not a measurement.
{"property": "hyperfine couplings of a paramagnetic defect, as ESR and ENDOR would see them", "host": "hexagonal La₂O₃", "formula": "La2O3", "defect": "an interstitial H next to an interstitial H", "symbol": "H_i–H_i", "charge": -1, "spin_S": "1/2", "method": "Every coupling is calculated by DFT, and not measured, in the plane-wave PAW program VASP 6.6.1 (a patched build), with the tensors as in Szász, Hornos, Marsman and Gali (Phys. Rev. B 88, 075202). Each is under its method's name: the screened hybrid HSE06; DD-PBE0, an unscreened hybrid with a share of 1/ε∞ = 0.225 of exact exchange (with ε∞ from r²SCAN in our DFT code); the meta-GGA r²SCAN; or the GGA PBEsol. With less exact exchange a trapped carrier tends to spread further. The cell has 120 sites, on r²SCAN's lattice from our DFT code, with the Γ point alone, a cutoff of 400 eV and the PAW files H, La_GW and O. The starting structure and the spin came from an earlier search over sites, shapes and spins, in r²SCAN and HSE06 in our DFT code. Further HSE06 relaxations in that program led to a lower state, which is the one used here. HSE06 relaxed it at that spin, aiming at forces under 0.05 eV/Å. Each method was then made self-consistent at that one structure and spin, from HSE06's orbitals. The contact term includes VASP's perturbative term for the core's polarisation at O, which VASP finds with a GGA's potential in every method. It leaves out the frozen core's polarisation at La. No quadrupole coupling is given for La, as the field gradient there depends too much on the PAW file or on spin–orbit coupling. The calculation is scalar-relativistic, with no spin–orbit coupling, and so has no g shift and no orbital term. It has no vibrations either. Nuclear spins, moments and abundances are from EasySpin's table, after Stone (IAEA INDC(NDS)-0658 and 0650).", "lab_check": "Couplings of a host's own d metal, or of a guest like it, with spin in its d shell are hardly checked, and may be as poor as those of other transition metals. For transition-metal guests' own nuclei, the method missed its check against 28 measured couplings: HSE06's median error in a coupling's size was 39%, with 8 within 30%. DD-PBE0's was 39%, r²SCAN's 51% and PBEsol's 48%. Even the 16 d³ and d⁵ ions of V to Fe, which have little orbital moment, were all too small in size in HSE06, by 30 to 57%. The 5 d⁷ and d⁸ ions of Co, Ni and Cu, whose orbital term is left out, were all too large, by 15 to 216%. For nuclei other than transition-metal guests' own, the method passed its check against 73 measured couplings of 45 centres: HSE06's median error in a coupling's size was 7%, with 65 within 30%. DD-PBE0's was 7%, r²SCAN's 10% and PBEsol's 19%. HSE06's median error in 16 measured quadrupole couplings' sizes was 8%, and 58 of 71 centres had the point group of their source's model. Signs weren't checked, and many of the measured values were read from abstracts or from others' tables. Another 8 measured centres have no finished calculation.", "known_error": "In tests in HSE06 on a few centres, the largest coupling of the atom with the most spin changed by up to 7% in a cell twice as large (5 centres, in SiC, AlN, Si₃N₄ and HfO₂), by up to 3% with a higher cutoff and finer grids (9 centres), and by under 1% when relaxed further (10). In the first two of those tests, weaker couplings changed by up to 11% and 6%. All of those were at the Γ point. For five more centres in smaller cells of InGaZnO₄, In₂O₃ and ZnO, three of them at a mean-value point, the higher cutoff and finer grids changed none by over 4%. In narrower gaps the spin reaches further, and the errors are larger: for Se⁺ in Si, in PBEsol, 512 sites on a mesh changed the nearest Si's coupling by about 20%, and a weaker one by over a factor of two. Each PAW file was tested on a few small radicals or free ions, against all-electron X2C in PySCF in the same functional, with the coupling's operator by our own code. Each isotope below has VASP's error in a for the worst test with s-like spin, and for the worst with pure p or d spin, whose a comes from polarisation alone, where there was such a test. Those errors are percentages of the all-electron HSE06 value, and a positive one lies on the side away from zero. With p or d spin, much of r²SCAN's and PBEsol's difference from HSE06 in a is this error in the core's treatment, so b and the atoms' spins compare the functionals more fairly. The field gradients weren't tested in that way. Quadrupole couplings of B, Zn, Ga, Ge and In may be somewhat off. Searching 61 defects again, with three times the random moves, found a lower state at 7 of their 183 stable charges (4%).", "definitions": "Couplings are for H = S·A·I, with the state's whole spin S, and include the sign of the isotope's magnetic moment. The isotropic part a is the contact term. The axial part b is half of the dipolar principal value of largest size, so an axial tensor has a + 2b along its axis and a − b across it. At g = 2, 28.0 MHz splits a line by 1 mT. Vzz is the electric field gradient's principal value of largest size, and η is |Vxx − Vyy|/|Vzz|. In the methods other than HSE06, b and Vzz are from the principal values whose axes lie nearest to HSE06's. An atom's spin is the net spin, in electrons, of all the space that is nearer to it than to any other atom, so a vacancy's is shared among its neighbours. The parts by angular momentum are those within its PAW sphere, which misses much of a diffuse orbital and can take in some of a neighbour's. Places are in Å from the defect's middle. They and the axes are in the Cartesian frame of the primitive cell below. A small v is a vacancy.", "notes": ["In the search this charge was never the lowest, at any Fermi level in the gap, so it would be seen only out of equilibrium, as after light or irradiation.", "Spin lies in the d shell of La. Except in high-spin d⁵ and octahedral d³, the missing orbital term can change its couplings by up to a factor of three, or even their sign."], "structure_in_HSE06": {"in_words": "One O lies between the sites, with 2 H at 1.57 to 2.73 Å, 4 La at 2.34 to 2.63 Å and 3 O at 2.57 to 2.96 Å. One H lies between the sites, with 3 La at 2.33 to 2.52 Å and 5 O at 2.47 to 2.73 Å. One H lies between the sites, with 1 O at 1.00 Å. A 4-fold site of O is empty, 1.31 Å from the O, 1.89 Å from the H and 2.63 Å from the H. A host's atom between the sites, with an empty site beside it, has sometimes just swung aside, with its bonds whole.", "atoms_as_element_x_y_z_spin": ["O 0.13 0.36 0.62 0.05", "H 0.48 -1.61 -1.24 0.02", "H -1.11 1.09 1.25 0.00", "O -1.87 1.55 1.70 0.00", "La 2.35 -0.91 -0.04 0.21", "La -1.55 -1.13 -0.05 0.00", "La 0.60 2.57 -0.01 0.13", "La 0.56 0.10 -3.09 0.15", "La 0.56 0.12 3.04 0.01", "O -1.54 -0.91 -2.47 0.00", "O 2.57 -1.00 -2.51 0.07", "O 2.53 -3.23 -0.62 0.01", "O -1.54 -3.34 -0.68 0.00", "O 0.44 2.41 -2.40 0.08", "O 0.51 -2.40 1.64 0.00", "O 2.70 1.45 1.62 0.02", "La 0.51 -4.31 -0.01 0.00", "O 0.49 -4.41 -2.45 0.00", "La -3.50 2.49 -0.02 0.00", "La -1.44 -3.23 -3.08 0.00", "La 2.44 -3.24 -3.04 0.01", "O -3.45 0.19 -0.64 0.00", "O -1.47 3.58 -0.63 0.00", "O -1.47 -0.93 3.65 0.00", "La -3.50 0.20 3.11 0.00", "O 0.47 2.41 3.66 0.00"]}, "spin_on_all_atoms_by_element": {"HSE06": {"H": 0.02, "La": 0.59, "O": 0.39}, "DD-PBE0": {"H": 0.02, "La": 0.58, "O": 0.39}, "r²SCAN": {"H": 0.02, "La": 0.6, "O": 0.38}, "PBEsol": {"H": 0.02, "La": 0.61, "O": 0.37}}, "isotopes": {"¹H": {"I": "1/2", "γ/2π_MHz/T": 42.577, "natural_abundance_percent": 99.9885, "tests_on_radicals": {"with s-like spin": {"all_electron_a_in_HSE06_MHz": 1440, "VASP's_error_percent": {"HSE06": 0, "r²SCAN": 1, "PBEsol": 0}}}}, "¹⁷O": {"I": "5/2", "γ/2π_MHz/T": -5.774, "Q_barn": -0.0256, "natural_abundance_percent": 0.038, "tests_on_radicals": {"with s-like spin": {"all_electron_a_in_HSE06_MHz": -275, "VASP's_error_percent": {"HSE06": 3, "r²SCAN": 15, "PBEsol": 6}}, "with pure p spin": {"all_electron_a_in_HSE06_MHz": -58.8, "VASP's_error_percent": {"HSE06": 5, "r²SCAN": 69, "PBEsol": 19}}, "VASP's_error_in_b_in_HSE06_percent": 2}}, "¹³⁹La": {"I": "7/2", "γ/2π_MHz/T": 6.061, "Q_barn": 0.2, "natural_abundance_percent": 99.91, "tests_on_radicals": {"with pure d spin": "none", "with s-like spin": {"all_electron_a_in_HSE06_MHz": 2920, "VASP's_error_percent": {"HSE06": -8, "r²SCAN": -11, "PBEsol": -17}}, "VASP's_error_in_b_in_HSE06_percent": -2}}}, "about_the_shells": "No symmetry was imposed on the runs. The approximate point group has those of the crystal's operations that keep the nearby atoms within 0.07 Å (0.2 Å in a flexible network, if its bonds match), and the main spins and their couplings within 15%, in HSE06 or on a mesh if one was run. Spins and tensors are averaged over it, since the supercell and its k-point often have less symmetry than the defect. Where they split like nuclei by more than that, the group found is too low. A shell is the nuclei of one element that lie about as far from the defect's middle and whose principal values match within about 5% of the largest, by symmetry or by chance. Its values are their mean, and its place, neighbours and axis are those of one of them. Only the defect's own atoms, those with the most spin and the most strongly coupled are given, and none that lies nearly as close to the defect's image in the next cell. The values are for one frozen structure, whose spin can be gathered on fewer atoms than ESR finds. A real centre that hops or tunnels between like distortions shows their average, and one on another of the host's sites may differ.", "approximate_point_group": "C1", "shells": [{"nucleus": "¹H", "count": 1, "role": "the defect's own", "place_Å": "0.48 -1.61 -1.24", "from_the_nearest_atom_with_the_most_spin_Å": 2.33, "neighbours": "3 La at 2.33 to 2.52 Å and 2 O at 2.47 to 2.52 Å", "spin_on_each_atom": {"HSE06": 0.021, "DD-PBE0": 0.02, "r²SCAN": 0.017, "PBEsol": 0.019}, "spin_in_its_sphere_in_HSE06": {"s": -0.002}, "isotropic_a_MHz": {"HSE06": -6.36, "DD-PBE0": -6.26, "r²SCAN": -3.46, "PBEsol": -5.63}, "axial_b_MHz": {"HSE06": 2.5, "DD-PBE0": 2.48, "r²SCAN": 2.25, "PBEsol": 2.23}, "principal_values_in_HSE06_MHz": [-9.33, -8.39, -1.37], "axis_of_b_in_HSE06": "0.42 0.91 0.01"}, {"nucleus": "¹⁷O", "count": 1, "role": "the defect's own", "place_Å": "0.13 0.36 0.62", "from_the_nearest_atom_with_the_most_spin_Å": 2.63, "neighbours": "1 H at 1.57 Å and 4 La at 2.34 to 2.63 Å", "spin_on_each_atom": {"HSE06": 0.054, "DD-PBE0": 0.053, "r²SCAN": 0.049, "PBEsol": 0.046}, "spin_in_its_sphere_in_HSE06": {"s": 0.001, "p": 0.005}, "isotropic_a_MHz": {"HSE06": -4.79, "DD-PBE0": -4.71, "r²SCAN": -5.57, "PBEsol": -2.49}, "core's_part_of_a_in_HSE06_MHz": 0.94, "axial_b_MHz": {"HSE06": -1.93, "DD-PBE0": -1.93, "r²SCAN": -1.91, "PBEsol": -1.33}, "principal_values_in_HSE06_MHz": [-8.66, -2.96, -2.75], "axis_of_b_in_HSE06": "-0.20 0.06 0.98", "quadrupole_coupling_eQVzz/h_MHz": {"HSE06": -1.28, "DD-PBE0": -1.29, "r²SCAN": -1.28, "PBEsol": -1.34}, "η_in_HSE06": 0.87}, {"nucleus": "¹H", "count": 1, "role": "the defect's own", "place_Å": "-1.11 1.09 1.25", "from_the_nearest_atom_with_the_most_spin_Å": 4.19, "neighbours": "1 O at 1.00 Å and 3 La at 2.59 to 2.64 Å", "spin_on_each_atom": {"HSE06": 0.003, "DD-PBE0": 0.003, "r²SCAN": 0.003, "PBEsol": 0.004}, "isotropic_a_MHz": {"HSE06": -0.07, "DD-PBE0": -0.07, "r²SCAN": 0.03, "PBEsol": -0.02}, "axial_b_MHz": {"HSE06": 0.98, "DD-PBE0": 0.98, "r²SCAN": 0.96, "PBEsol": 0.83}, "principal_values_in_HSE06_MHz": [1.88, -1.54, -0.56], "axis_of_b_in_HSE06": "0.83 -0.15 -0.53"}, {"nucleus": "¹³⁹La", "count": 1, "place_Å": "0.56 0.10 -3.09", "from_the_nearest_atom_with_the_most_spin_Å": 3.68, "neighbours": "6 O at 2.36 to 2.87 Å and 1 H at 2.52 Å", "spin_on_each_atom": {"HSE06": 0.147, "DD-PBE0": 0.146, "r²SCAN": 0.142, "PBEsol": 0.136}, "spin_in_its_sphere_in_HSE06": {"s": 0.004, "p": 0.005, "d": 0.061, "f": 0.007}, "isotropic_a_MHz": {"HSE06": 219, "DD-PBE0": 218, "r²SCAN": 201, "PBEsol": 214}, "axial_b_MHz": {"HSE06": 6.21, "DD-PBE0": 6.61, "r²SCAN": 5.38, "PBEsol": 6.85}, "principal_values_in_HSE06_MHz": [231, 218, 207]}, {"nucleus": "¹³⁹La", "count": 1, "role": "the one with the most spin in HSE06", "place_Å": "2.35 -0.91 -0.04", "neighbours": "1 H at 2.33 Å and 7 O at 2.40 to 2.98 Å", "spin_on_each_atom": {"HSE06": 0.207, "DD-PBE0": 0.206, "r²SCAN": 0.209, "PBEsol": 0.189}, "spin_in_its_sphere_in_HSE06": {"s": 0.004, "p": 0.009, "d": 0.077, "f": 0.012}, "isotropic_a_MHz": {"HSE06": 190, "DD-PBE0": 189, "r²SCAN": 200, "PBEsol": 184}, "axial_b_MHz": {"HSE06": 15.6, "DD-PBE0": 16.0, "r²SCAN": 14.4, "PBEsol": 15.4}, "principal_values_in_HSE06_MHz": [222, 179, 171], "axis_of_b_in_HSE06": "-0.28 0.82 -0.50"}, {"nucleus": "¹³⁹La", "count": 1, "place_Å": "0.60 2.57 -0.01", "from_the_nearest_atom_with_the_most_spin_Å": 3.89, "neighbours": "7 O at 2.29 to 3.17 Å and 1 H at 2.59 Å", "spin_on_each_atom": {"HSE06": 0.129, "DD-PBE0": 0.129, "r²SCAN": 0.133, "PBEsol": 0.125}, "spin_in_its_sphere_in_HSE06": {"s": 0.002, "p": 0.006, "d": 0.041, "f": 0.011}, "isotropic_a_MHz": {"HSE06": 93.3, "DD-PBE0": 92.7, "r²SCAN": 103, "PBEsol": 96.3}, "axial_b_MHz": {"HSE06": 12.3, "DD-PBE0": 12.6, "r²SCAN": 11.9, "PBEsol": 11.8}, "principal_values_in_HSE06_MHz": [118, 82.6, 79.5], "axis_of_b_in_HSE06": "-0.53 0.77 0.35"}, {"nucleus": "¹³⁹La", "count": 1, "place_Å": "-1.47 3.57 -3.07", "from_the_nearest_atom_with_the_most_spin_Å": 6.62, "neighbours": "7 O at 2.34 to 2.74 Å", "spin_on_each_atom": {"HSE06": 0.004, "DD-PBE0": 0.004, "r²SCAN": 0.006, "PBEsol": 0.007}, "spin_in_its_sphere_in_HSE06": {"d": 0.002, "f": 0.001}, "isotropic_a_MHz": {"HSE06": 23.5, "DD-PBE0": 23.7, "r²SCAN": 22.0, "PBEsol": 25.5}, "axial_b_MHz": {"HSE06": -0.38, "DD-PBE0": -0.38, "r²SCAN": -0.38, "PBEsol": -0.36}, "principal_values_in_HSE06_MHz": [24.0, 23.6, 22.7], "axis_of_b_in_HSE06": "-0.04 0.13 0.99"}, {"nucleus": "¹⁷O", "count": 1, "place_Å": "0.44 2.41 -2.40", "from_the_nearest_atom_with_the_most_spin_Å": 4.49, "neighbours": "4 La at 2.34 to 2.41 Å", "spin_on_each_atom": {"HSE06": 0.083, "DD-PBE0": 0.083, "r²SCAN": 0.079, "PBEsol": 0.072}, "spin_in_its_sphere_in_HSE06": {"s": 0.001, "p": 0.015}, "isotropic_a_MHz": {"HSE06": -4.27, "DD-PBE0": -4.14, "r²SCAN": -6.15, "PBEsol": -1.63}, "core's_part_of_a_in_HSE06_MHz": 2.7, "axial_b_MHz": {"HSE06": -3.95, "DD-PBE0": -3.97, "r²SCAN": -4.12, "PBEsol": -3.14}, "principal_values_in_HSE06_MHz": [-12.2, -0.5, -0.12], "axis_of_b_in_HSE06": "0.75 -0.50 0.44", "quadrupole_coupling_eQVzz/h_MHz": {"HSE06": 0.98, "DD-PBE0": 0.99, "r²SCAN": 0.95, "PBEsol": 0.87}, "η_in_HSE06": 0.15}], "agreement_between_methods": {"about": "Each is against HSE06. The overlap is 1 − Σ|s − s′|/Σ(|s| + |s′|) over all atoms, and is 1 where their spins are the same. The counts and the mean are over the shells above that have a principal value of 5 MHz or more in HSE06, and the mean is of the changes' sizes, in the principal value whose axis lies nearest to that of HSE06's largest. DD-PBE0 has nearly HSE06's share of exact exchange in this host, so their agreement is little test.", "DD-PBE0": {"overlap_of_the_atoms'_spins": 1.0, "shells_with_the_same_sign_of_a": "7 of 7", "same_strongest_shell": true, "mean_change_in_the_largest_principal_value_percent": 1}, "r²SCAN": {"overlap_of_the_atoms'_spins": 0.97, "shells_with_the_same_sign_of_a": "7 of 7", "same_strongest_shell": false, "mean_change_in_the_largest_principal_value_percent": 12}, "PBEsol": {"overlap_of_the_atoms'_spins": 0.93, "shells_with_the_same_sign_of_a": "7 of 7", "same_strongest_shell": true, "mean_change_in_the_largest_principal_value_percent": 14}}, "host_crystal": {"space_group": "P-3m1", "primitive_cell_Å": ["3.9352 0.0000 0.0000", "-1.9676 3.4080 0.0000", "0.0000 0.0000 6.1270"], "supercell_matrix": [[2, 4, 0], [2, -2, 0], [-1, -2, -2]], "nearest_image_Å": 13.6}, "run_times": ["a rough start in PBEsol or PBEsol+U, an HSE06 relaxation, and the couplings in HSE06 and then in the three other methods, in VASP (122 atoms): 8,004 s on 16 vCPUs (Intel Xeon)."]}